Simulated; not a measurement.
{"formula": "Mg3Ta2Al18", "space_group": "Fd-3m", "property": "orbital make-up of the electronic states", "method": {"name": "r²SCAN, with Löwdin's projections of the states", "program": "our DFT code", "known_error": "In our tests on 61 crystals, our DFT code and VASP agreed within 0.05 eV on a centre and 1 point on a share nine times in ten, but another choice of orbitals often changes a share by 10 to 60% of itself, and typically moves a centre by 0.1 eV, or by 0.3 for an early metal's d and 0.7 for a metal's p."}, "notes": ["Our DFT code projects the states on free atoms' orbitals, made orthogonal by Löwdin's method, and our own script averages over energy, so counts and shares are approximate.", "A shell's centre is the mean energy of the middle 80% of its filled states, over all its element's atoms, and its marks are the means around their 10% and 90% points. Its count includes its share of the bonds, so a formally empty shell has one too.", "Energies are from the Fermi level, and states are counted down to −17 eV. A shell may have gaps between its marks, so its centre is a mean and needn't be a level. Weight in a distant band can pull a mark far out, and the centre too.", "Densities of states are of both spins, and are converged to about 5%, except beside narrow peaks and in dips. Those at the Fermi level are averaged over about 0.1 eV, so beside a steep edge they take in its tail.", "The rest of the states lies in shells that aren't named, such as most elements' outer s, or in no orbital, as between the atoms. Most metals' empty p shells aren't projected on, so their neighbours' counts and shares take in part of that weight.", "These states are calculated without spin–orbit coupling, which would split Ta 5d."], "structure": {"origin_choice": 2, "cell": {"a": 14.723}, "sites": [["Mg", "8a", 0.125, 0.125, 0.125], ["Mg", "16c", 0, 0, 0], ["Ta", "16d", 0.5, 0.5, 0.5], ["Al", "48f", 0.4828, 0.125, 0.125], ["Al", "96g", 0.0593, 0.0593, 0.3231]], "relaxed_in": "r²SCAN", "starting_structure": "a calculated one from the Materials Project"}, "values": {"filled_shells": {"Ta 5d": {"electrons_per_atom": 4.7, "centre_eV": -2.74, "lower_mark_eV": -5.7, "upper_mark_eV": -0.9}, "Al 3p": {"electrons_per_atom": 2.2, "centre_eV": -4.01, "lower_mark_eV": -8.2, "upper_mark_eV": -1.0}}, "states_at_the_fermi_level_per_eV_per_atom": 0.33, "mean_states_per_eV_per_atom_in_ranges_from_the_fermi_level": {"−1.5 to 0 eV": 0.3, "−0.3 to 0 eV": 0.26, "0 to 0.3 eV": 0.34, "0 to 1.5 eV": 0.38}, "shares_at_the_fermi_level_percent": {"Al 3p": 53, "Ta 5d": 14, "the rest": 33}, "states_at_the_fermi_level_per_eV_per_atom_of_its_element": {"Ta 5d": 0.52, "Al 3p": 0.23}}, "ground_state": {"method": "r²SCAN", "program": "our DFT code", "energy_above_hull_meV_per_atom": 0, "magnetic_order": "none"}, "notes_on_the_results": {"notes": ["Within 1.5 eV of the Fermi level the density of states, per eV and atom and averaged over about 0.1 eV, is highest (0.54) at the upper end of that range. Within 1.5 eV of the Fermi level it is lowest (0.22) at −0.20 eV."]}, "run_times": {"this_property": ["Our DFT code, r²SCAN single point with density of states (46 atoms, 4×4×4 k-mesh, 8×8×8 k-mesh for the density of states): 40 s on 16 vCPUs (AMD EPYC)."]}}